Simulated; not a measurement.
{"formula": "Ca2InGaF8", "space_group": "P2/m", "property": "orbital make-up of the electronic states", "method": {"name": "r²SCAN, with Löwdin's projections of the states", "program": "our DFT code", "known_error": "In our tests on 61 crystals, our DFT code and VASP agreed within 0.05 eV on a centre and 1 point on a share nine times in ten, but another choice of orbitals often changes a share by 10 to 60% of itself, and typically moves a centre by 0.1 eV, or by 0.3 for an early metal's d and 0.7 for a metal's p."}, "notes": ["Our DFT code projects the states on free atoms' orbitals, made orthogonal by Löwdin's method, and our own script averages over energy, so counts and shares are approximate.", "A shell's centre is the mean energy of the middle 80% of its filled states, over all its element's atoms, and its marks are the means around their 10% and 90% points. Its count includes its share of the bonds, so a formally empty shell has one too.", "What a shell has below the lowest energy that is counted, as in the 2s bands of N, O and F, is left out, so its count can be short.", "Energies are from the valence-band top, and states are counted down to −12 eV, or −17 for In 5s and Ga 4s. A shell may have gaps between its marks, so its centre is a mean and needn't be a level. Weight in a distant band can pull a mark far out, and the centre too.", "The shares of the highest filled and the lowest empty state are means over any states that are degenerate with them. Those within 0.3 eV can differ, since a flatter band nearby can outweigh that state.", "The rest of the states lies in shells that aren't named, such as most elements' outer s, or in no orbital, as between the atoms. Most metals' empty p shells aren't projected on, so their neighbours' counts and shares take in part of that weight.", "The empty d shell of Ca is projected on for the shares, and not for the counts.", "The d shell of Ca is wide enough to take in part of the neighbours' states, so its weight in the filled states can be too high.", "These states are calculated without spin–orbit coupling, which would split In 5p.", "The remaining notes are on the crystal's structure and ground state.", "The gap of a halide in r²SCAN is typically 25 to 35% too narrow, by our tests."], "structure": {"cell": {"a": 4.979, "b": 7.312, "c": 5.076, "beta": 90.31}, "sites": [["Ca", "2i", 0, 0.2562, 0], ["In", "1g", 0.5, 0, 0.5], ["Ga", "1h", 0.5, 0.5, 0.5], ["F", "2m", 0.2212, 0, 0.889], ["F", "2n", 0.237, 0.5, 0.7874], ["F", "4o", 0.2972, 0.3188, 0.3261]], "relaxed_in": "r²SCAN", "starting_structure": "a calculated one from the Alexandria database"}, "values": {"filled_shells": {"In 5s": {"electrons_per_atom": 1.8, "centre_eV": -1.54, "lower_mark_eV": -6.2, "upper_mark_eV": -0.1}, "In 5p": {"electrons_per_atom": 0.4, "centre_eV": -5.12, "lower_mark_eV": -6.2, "upper_mark_eV": -3.9}, "Ga 4s": {"electrons_per_atom": 0.4, "centre_eV": -8.59, "lower_mark_eV": -8.7, "upper_mark_eV": -8.4}, "Ga 4p": {"electrons_per_atom": 0.6, "centre_eV": -6.68, "lower_mark_eV": -6.9, "upper_mark_eV": -5.3}, "F 2p": {"electrons_per_atom": 5.7, "centre_eV": -5.07, "lower_mark_eV": -6.8, "upper_mark_eV": -4.2}}, "shares_within_0.3_eV_of_the_valence_band_top_percent": {"In 5s": 65, "F 2p": 27, "Ca 3d": 2, "Ga 4p": 1, "In 5p": 1, "the rest": 4}, "shares_within_0.3_eV_of_the_conduction_band_bottom_percent": {"In 5p": 73, "F 2p": 7, "Ca 3d": 6, "Ga 4p": 1, "In 5s": 1, "the rest": 13}, "shares_of_the_highest_filled_state_percent": {"In 5s": 65, "F 2p": 28, "Ca 3d": 3, "Ga 4p": 2, "the rest": 2}, "shares_of_the_lowest_empty_state_percent": {"In 5p": 73, "F 2p": 6, "Ca 3d": 5, "Ga 4p": 1, "the rest": 15}}, "ground_state": {"method": "r²SCAN", "program": "our DFT code", "energy_above_hull_meV_per_atom": 103, "magnetic_order": "none"}, "run_times": {"this_property": ["Our DFT code, r²SCAN single point with density of states, 2 runs (12 atoms, 100 k-points, 968-point k-mesh for the density of states): 14 to 26 s each on 16 vCPUs (AMD EPYC).", "Of these, the runs added for the analysis of the shells (methods run: r²SCAN) used 3.7 vCPU-minutes.", "Of these, the runs added for the analysis of the band edges (methods run: r²SCAN) used 6.9 vCPU-minutes.", "A calculation may also rest on runs that weren't added for it."]}}